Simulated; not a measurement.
{"formula": "Tl2CeCl6", "space_group": "P2_1/c", "property": "Bader charges", "method": {"name": "r²SCAN+rVV10, with Bader's analysis of the density", "program": "our DFT code", "known_error": "In our tests on over 100 crystals, our DFT code's and VASP's mean charges of an element differed by 0.01 e in the median, and by about 0.3 e at most, in perchlorates, where our DFT code's match a calculation with all the electrons."}, "notes": ["A Bader charge is not an oxidation state: in a salt it's usually smaller, and in an alloy it also counts how the atoms share the space.", "Our own script averages the atoms' charges, and gives any maximum of the density on a bond between two like atoms of a non-metal or metalloid to those atoms.", "The values leave out spin–orbit coupling.", "The remaining notes are on the crystal's structure and ground state.", "Without spin–orbit coupling, the gap in r²SCAN+rVV10 of a halide of Tl or Pb is typically about 10% too narrow."], "caution": "The crystal's structure or ground state is in some doubt; see the notes after the results.", "values": {"mean_charges_e": {"Tl": 0.78, "Ce": 2.18, "Cl": -0.62}, "mean_basin_volumes_Å3": {"Tl": 31.2, "Ce": 17.2, "Cl": 31.3}}, "structure": {"cell": {"a": 7.168, "b": 7.334, "c": 12.356, "beta": 124.5}, "sites": [["Tl", "4e", 0.2687, 0.0579, 0.7538], ["Ce", "2a", 0, 0, 0], ["Cl", "4e", 0.1806, 0.0069, 0.2527], ["Cl", "4e", 0.2365, 0.7071, 0.0338], ["Cl", "4e", 0.3316, 0.2041, 0.0359]], "relaxed_in": "r²SCAN+rVV10", "starting_structure": "a calculated one from the Alexandria database"}, "ground_state": {"method": "r²SCAN+rVV10", "program": "our DFT code", "energy_above_hull_meV_per_atom": 18, "magnetic_order": "none"}, "notes_on_the_results": {"notes": ["The remaining notes are on the crystal's structure and ground state.", "The crystal's relaxation moved far from the starting structure."]}, "run_times": {"this_property": ["Our DFT code, r²SCAN+rVV10 single point with Bader charges (18 atoms, 72 k-points): 35 s on 16 vCPUs (Intel Xeon)."]}}